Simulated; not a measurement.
{"formula": "GaV2O6", "space_group": "Cm", "property": "infrared spectrum", "method": {"name": "r²SCAN+U (U = 1 eV on V), from the harmonic vibrations at Γ and the Born charges, with those charges from Berry phases, and with the electronic permittivity in HSE06", "program": "dft", "known_error": "In our tests of r²SCAN on 200 measured infrared and Raman lines of 41 crystals, half of the frequencies were within 1.6% and nine in ten within 7%, soft ones worst, but no intensity was compared with a measurement; none of those tests was on a magnet."}, "notes": ["In our tests HSE06's electronic permittivity was 5% below the measured one in MnO, and 7 to 25% below PBEsol+U's in four oxides.", "By symmetry, the optical modes are 16A′ + 8A″, seen in both Raman and infrared spectra.", "Only a few kinds of bond are examined in naming a mode's motion, so it may also stretch others.", "The lines are at their harmonic, transverse frequencies, and a negative one is imaginary. Stability away from Γ wasn't calculated. Intensities are areas, averaged over directions and for a mole of the formula as it's written. A relative one has the largest as 100. Brackets give the direction of the field that is absorbed. Only the main shares of the kinetic energy are given.", "The remaining notes are on the crystal's structure and ground state.", "r²SCAN+U can choose the wrong magnetic order, or give one to a crystal that really has none.", "A U can give moments to a compound with one d electron that really has none, as it does the metal SrVO₃, and VO₂, whose ions really pair."], "caution": "Some of these results are doubtful; see the notes after them.", "values": {"infrared_active_lines": 24, "strongest_line_cm-1": null, "as_calculated_for_the_unstable_structure": {"strongest_line_cm-1": 617, "its_intensity_km_per_mol": 2938, "total_intensity_km_per_mol": 9648, "highest_polar_longitudinal_frequency_cm-1": 1071, "lines": [{"frequency_cm-1": -52, "symmetry": "A″ (∥ b)", "relative_intensity": 10, "raman_active": true, "kinetic_energy": "Ga 51%, O 43%"}, {"frequency_cm-1": 90, "symmetry": "A′ (⊥ b)", "relative_intensity": 4, "raman_active": true, "kinetic_energy": "O 61%, V 26%"}, {"frequency_cm-1": 167, "symmetry": "A′ (⊥ b)", "relative_intensity": 16, "raman_active": true, "kinetic_energy": "Ga 50%, O 45%"}, {"frequency_cm-1": 174, "symmetry": "A″ (∥ b)", "relative_intensity": 6, "raman_active": true, "kinetic_energy": "O 53%, V 45%"}, {"frequency_cm-1": 218, "symmetry": "A″ (∥ b)", "relative_intensity": 2, "raman_active": true, "kinetic_energy": "O 65%, V 24%"}, {"frequency_cm-1": 226, "symmetry": "A′ (⊥ b)", "relative_intensity": 7, "raman_active": true, "kinetic_energy": "O 74%, Ga 19%"}, {"frequency_cm-1": 234, "symmetry": "A″ (∥ b)", "relative_intensity": 0, "raman_active": true, "kinetic_energy": "O 72%, V 28%"}, {"frequency_cm-1": 254, "symmetry": "A′ (⊥ b)", "relative_intensity": 4, "raman_active": true, "kinetic_energy": "O 68%, V 28%"}, {"frequency_cm-1": 273, "symmetry": "A′ (⊥ b)", "relative_intensity": 0, "raman_active": true, "kinetic_energy": "O 53%, V 46%"}, {"frequency_cm-1": 276, "symmetry": "A″ (∥ b)", "relative_intensity": 2, "raman_active": true, "kinetic_energy": "O 73%, V 25%"}, {"frequency_cm-1": 304, "symmetry": "A′ (⊥ b)", "relative_intensity": 0, "raman_active": true, "kinetic_energy": "O 58%, Ga 24%, V 18%"}, {"frequency_cm-1": 369, "symmetry": "A′ (⊥ b)", "relative_intensity": 11, "raman_active": true, "kinetic_energy": "O 72%, Ga 20%"}, {"frequency_cm-1": 400, "symmetry": "A′ (⊥ b)", "relative_intensity": 4, "raman_active": true, "kinetic_energy": "O 82%"}, {"frequency_cm-1": 438, "symmetry": "A′ (⊥ b)", "relative_intensity": 6, "raman_active": true, "kinetic_energy": "O 63%, V 32%"}, {"frequency_cm-1": 457, "symmetry": "A′ (⊥ b)", "relative_intensity": 0, "raman_active": true, "kinetic_energy": "O 72%, V 27%"}, {"frequency_cm-1": 500, "symmetry": "A″ (∥ b)", "relative_intensity": 8, "raman_active": true, "kinetic_energy": "O 90%"}, {"frequency_cm-1": 536, "symmetry": "A′ (⊥ b)", "relative_intensity": 7, "raman_active": true, "kinetic_energy": "O 83%, V 15%"}, {"frequency_cm-1": 555, "symmetry": "A′ (⊥ b)", "relative_intensity": 22, "raman_active": true, "kinetic_energy": "O 75%, V 23%"}, {"frequency_cm-1": 617, "symmetry": "A″ (∥ b)", "relative_intensity": 100, "raman_active": true, "kinetic_energy": "O 77%, V 23%", "motion": "stretches V–O"}, {"frequency_cm-1": 638, "symmetry": "A′ (⊥ b)", "relative_intensity": 21, "raman_active": true, "kinetic_energy": "O 88%", "motion": "stretches V–O"}, {"frequency_cm-1": 745, "symmetry": "A″ (∥ b)", "relative_intensity": 0, "raman_active": true, "kinetic_energy": "O 90%", "motion": "stretches V–O"}, {"frequency_cm-1": 779, "symmetry": "A′ (⊥ b)", "relative_intensity": 24, "raman_active": true, "kinetic_energy": "O 73%, V 26%", "motion": "stretches V–O"}, {"frequency_cm-1": 929, "symmetry": "A′ (⊥ b)", "relative_intensity": 63, "raman_active": true, "kinetic_energy": "O 79%, V 21%", "motion": "stretches V–O"}, {"frequency_cm-1": 989, "symmetry": "A′ (⊥ b)", "relative_intensity": 11, "raman_active": true, "kinetic_energy": "O 82%, V 18%", "motion": "stretches V–O"}]}}, "structure": {"cell": {"a": 9.725, "b": 3.319, "c": 6.968, "beta": 95.01}, "sites": [["Ga", "2a", 0, 0, 0], ["V", "2a", 0.2427, 0, 0.6736], ["V", "2a", 0.7269, 0, 0.294], ["O", "2a", 0.091, 0, 0.765], ["O", "2a", 0.1722, 0, 0.3825], ["O", "2a", 0.3675, 0, 0.8583], ["O", "2a", 0.5891, 0, 0.0893], ["O", "2a", 0.7855, 0, 0.5844], ["O", "2a", 0.8737, 0, 0.1889]], "relaxed_in": "r²SCAN+U (U = 1 eV on V)", "starting_structure": "a calculated one from the Alexandria database"}, "ground_state": {"method": "r²SCAN+U", "program": "dft", "energy_above_hull_meV_per_atom": 79, "magnetic_order": "ferromagnetic", "kind_of_order_is_decided_in_this_method": false}, "notes_on_the_results": {"notes": ["No line or strength counts as a value, since the structure is unstable.", "The Born charges, as means over directions and each element's atoms, are 4.20 for Ga, 4.14 for V and −2.08 for O. A line's dipole needn't follow from the mean Born charges, since their principal values run from 3.20 to 5.81 for V and from −4.72 to −0.44 for O.", "An imaginary frequency means that in r²SCAN+U the crystal would distort along that vibration. Moving the atoms along the vibration at 52i cm⁻¹ would lower the space group to P1.", "The remaining notes are on the crystal's structure and ground state.", "The magnetic order is undecided, since the lowest states are too close to rank with confidence.", "The gap depends on the order: in r²SCAN+U and on the same k-points, another state, with opposed spins and no net moment, has a gap that is 0.08 eV wider."]}, "run_times": {"this_property": ["r²SCAN+U finite-difference Γ-point phonons with their ground state (9 atoms, 384 k-points, spin-polarised): 12 min on 16 vCPUs (AMD EPYC).", "r²SCAN+U single point with Berry-phase polarisation, 37 runs (9 atoms, 726 k-points, spin-polarised): 55 s to 2.2 min each on 16 vCPUs (AMD EPYC), summing to 53 min.", "HSE06 single point (9 atoms, 80 k-points, spin-polarised): 2.7 min on 16 vCPUs (AMD EPYC).", "HSE06 DFPT permittivity and Born charges with their ground state (9 atoms, 80 k-points, spin-polarised): 22 min on 32 vCPUs (AMD EPYC).", "Together these used 30 vCPU-hours."]}}